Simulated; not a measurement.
{"formula": "Ba4Sn3O10", "space_group": "I4/mmm", "property": "core-level binding energy in X-ray photoemission", "of": {"line": "Ba 3d5/2"}, "method": {"name": "HSE06 without the valence electrons' spin–orbit coupling, with a core electron taken out of one atom in a supercell of 136 atoms, and the valence electrons relaxed (ΔSCF)", "program": "dft", "known_error": "In our tests without moments, this calculation in HSE06 put 15 measured lines of elements past Ti too low by 0.4 to 2.8 eV, and in our runs it put the 3d lines of Ba and Cs about 5 eV below estimates that add r²SCAN's shift to the metal's measured line, so only differences between one element's crystals should be set against measurements."}, "notes": ["The hole leaves the supercell charged. The DFT code adds 0.38 eV for its periodic images, with the electrons' permittivity of 4.2 that it gives in r²SCAN.", "Counted from the valence band's top, an energy tells as much of that top as of the atom's charge, and a spectrum that is counted from the Fermi level would lie higher.", "The sites of Ba are numbered as the structure lists them, and a value without a site is the mean over its atoms.", "The energies are the calculation's own, with no measured line to set their scale. In the supercell, the DFT code's search for a lower state of the electrons was off. Satellites, vibrations and surfaces are left out.", "The remaining notes are on the crystal's structure and ground state.", "The gap of an oxide of Zn, Cd, In or tetravalent Sn in r²SCAN is often half the real one."], "structure": {"cell": {"a": 4.143, "c": 29.83}, "sites": [["Ba", "4e", 0, 0, 0.2969], ["Ba", "4e", 0, 0, 0.4313], ["Sn", "2a", 0, 0, 0], ["Sn", "4e", 0, 0, 0.1387], ["O", "4c", 0, 0.5, 0], ["O", "4e", 0, 0, 0.0692], ["O", "4e", 0, 0, 0.2078], ["O", "8g", 0, 0.5, 0.1379]], "relaxed_in": "r²SCAN", "starting_structure": "a calculated one from the Alexandria database"}, "values": {"binding_energy_from_the_valence_band_top_eV": 772.98, "binding_energy_from_the_valence_band_top_by_site_eV": {"Ba1": 773.09, "Ba2": 772.88}, "counted_from": "the valence band's top"}, "ground_state": {"method": "r²SCAN", "program": "dft", "energy_above_hull_meV_per_atom": 0, "magnetic_order": "none"}, "notes_on_the_results": {"notes": ["The same calculation in plain r²SCAN gives a mean of 776.63 eV. Part of that difference is the core's own, and alike in all of the element's crystals."]}, "run_times": {"this_property": ["HSE06 single point (17 atoms, 16 k-points): 18 s on 16 vCPUs (AMD EPYC).", "r²SCAN DFPT permittivity and Born charges with their ground state (17 atoms, 81 k-points, further k-points of its own for the field's response): 11 s on 16 vCPUs (AMD EPYC).", "pydefect, image-charge correction: 2 s on 4 vCPUs (AMD EPYC).", "HSE06 ΔSCF core-level binding energy from a ground state and a spin-polarised core-hole run, 2 runs (136 atoms, 2 k-points): 30 to 45 min each on 32 vCPUs.", "r²SCAN single point (17 atoms, 16 k-points): 4 s on 4 vCPUs (AMD EPYC).", "r²SCAN ΔSCF core-level binding energy from a ground state and a spin-polarised core-hole run, 2 runs (136 atoms, 2 k-points): 4.4 to 5.3 min each on 16 vCPUs (AMD EPYC).", "Together these used 42 vCPU-hours."]}}